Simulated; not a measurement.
{"material": "amorphous SiO₂/largely crystalline HfO₂ with an oxide layer of 75% Zr and 25% Al", "family": "dipole layers between amorphous silica and largely crystalline hafnia", "design": {"dopant": "Zr", "codopant": "Al", "share": 25}, "added_cations_1e14_per_cm2": {"Al": 1.81, "Zr": 5.44}, "method": "Learned potentials made this structure. NEP89 quenched the two films, and PET-MAD relaxed them, and then, with every mass set to 25 u, melted the middle of the stack at 5000 K, held it at 3200 K for 4.5 ps, cooled it to 1400 K in 9 ps and then to 100 K, and relaxed it. r²SCAN at 500 eV (PAW, Γ point, dipole correction) then relaxed it for up to 12 steps, towards 0.12 eV/Å. Atoms tagged 0 stayed where the potentials put them, and those tagged 2 moved as one body. The undoped stacks' and crystalline oxides' values were calculated beforehand in the DFT code, with the same PAW files. A threshold shift is the vacuum step of a blank, which is the same stack with a layer of HfO₂, less this stack's.", "check_against_measurements": "This method missed its check: for six elements, differences between mean shifts were 0.32 V off, where 0.25 was allowed and predicting no change gives 0.44. That supports a large change's direction, and not its size. The other quantities are unchecked. Measured with Al alone, in other stacks: +40 mV for each 10¹⁴/cm² (Suarez-Segovia et al., IEEE Electron Device Letters), and +0.12 V for 0.56 nm of its oxide (Zheng et al., IEEE Transactions on Electron Devices, 2022). No measured shift was compared for Zr.", "limits": "There is no silicon channel, gate metal or fixed charge, and the layer was put at the interface by hand. The potentials have no explicit long-range electrostatics. PET-MAD's energies favour large dipoles more than r²SCAN's do, so it probably exaggerates differences between layers. The slab's free faces can set its gap. The melt's height is fixed by an assumed volume for each oxide, which the added thickness mostly repeats.", "note": "This is one small glass. Its step scatters from glass to glass by 0.6 to 1.2 V, depending on the layer, so only the mean of many is a prediction. A state's shares are as the DFT code divides it among the atoms, and another division would give other shares.", "zero_of_the_shifts": "The blank only adds HfO₂ to HfO₂, which should shift nothing, yet its vacuum step lies 0.26 ± 0.05 V from that of the stack with no layer, for an unknown cause. So the zero of these shifts is unsure by about that much, and those from the blank were mostly more negative than the measured ones. This layer's mean shift is negative from the blank and positive from the stack with no layer, so the calculation doesn't show which way it moves a threshold.", "threshold_shift_of_all_cells_V": {"mean": -0.049, "standard_error": 0.066, "cells": 128, "mean_from_the_stack_with_no_layer": 0.216}, "r2SCAN": {"vacuum_step_hafnia_less_silica_eV": -1.588, "slab_gap_eV": 4.39, "highest_filled_state_shares": {"O": 0.96, "Si": 0.0, "Hf": 0.04, "Al": 0.0, "Zr": 0.0}, "lowest_empty_state_shares": {"O": 0.4, "Si": 0.0, "Hf": 0.57, "Al": 0.01, "Zr": 0.02}, "threshold_shift_V": -0.072, "largest_force_left_eV_per_angstrom": 0.224, "dopants": {"Al": {"effective_coordination_number": 4.19, "oxygen_bond_angstrom": 1.817, "share_of_its_oxygens_on_Si": 0.11, "share_of_its_oxygens_on_Hf": 0.78}, "Zr": {"effective_coordination_number": 4.97, "oxygen_bond_angstrom": 2.077, "share_of_its_oxygens_on_Si": 0.29, "share_of_its_oxygens_on_Hf": 0.58}}, "Si_O_Si_bridges": 43, "oxygens_on_one_Si": 10, "O_O_bonds": 0}, "structure_from_the_learned_potentials": {"cell_angstrom": [10.5, 10.5, 29.0], "elements": "O O O O O O Si O O O O Si O Si O O O O O O Si Si O O O Si O O Si Si O O Si O O O Si Si O O O Si O Si O Si O O O O O Si Si Si O O Si Si O Si O Si O Si O O O Si O O O Si O Hf Hf O O Hf O Hf Hf O O Hf O O Hf O O O O O Hf Hf Hf O O O O O O Hf O Hf O O O Hf O Hf O Hf Hf Hf O O Hf O O O O O O Hf O O O O O O O O Hf O O O Hf Hf O O Hf Hf O O Al O Zr O O O O Zr O O O O Zr O O O O Al Zr O Zr Zr O", "tags": "01110010100100101010101110010100001011001011010001100111001001001101110112221122112222222111111122212222122211122111112121111222112112212122211111111111111111111111111", "positions_angstrom": [[5.513, 0.102, 5.648], [9.527, 0.832, 9.993], [8.532, 4.818, 11.643], [6.215, 7.072, 10.511], [1.048, 9.253, 6.411], [4.401, 6.578, 8.536], [4.309, 3.787, 9.756], [0.268, 1.223, 5.606], [9.606, 2.318, 12.295], [9.171, 1.807, 7.593], [7.974, 6.078, 5.478], [5.018, 2.592, 12.423], [6.774, 4.021, 6.457], [9.333, 6.546, 8.22], [7.689, 0.676, 12.034], [2.059, 8.61, 8.725], [10.411, 6.063, 12.535], [5.366, 3.629, 8.538], [9.486, 6.581, 9.838], [2.837, 3.448, 9.098], [5.142, 7.684, 9.467], [8.251, 4.642, 6.257], [4.01, 5.128, 10.675], [8.291, 7.484, 12.01], [6.172, 3.534, 13.049], [6.03, 10.327, 8.662], [4.247, 4.987, 6.494], [6.142, 0.061, 10.226], [10.263, 1.562, 8.745], [2.492, 8.503, 10.265], [8.074, 7.434, 7.665], [4.642, 2.486, 6.239], [9.298, 1.867, 5.972], [9.106, 3.44, 5.535], [9.867, 10.059, 12.205], [2.879, 0.58, 6.147], [6.261, 10.499, 11.835], [2.625, 5.7, 11.355], [4.71, 0.629, 8.121], [7.489, 8.835, 5.552], [1.094, 3.565, 13.599], [4.408, 0.924, 6.531], [2.021, 7.034, 10.702], [2.163, 2.523, 12.996], [7.22, 0.104, 7.608], [6.31, 4.889, 13.964], [5.75, 8.758, 8.424], [9.016, 5.047, 7.646], [2.831, 7.26, 6.59], [1.898, 2.181, 11.38], [1.973, 9.63, 11.254], [1.318, 0.357, 6.527], [1.547, 7.996, 7.317], [1.613, 3.256, 10.174], [2.79, 5.975, 12.93], [1.454, 4.641, 10.97], [7.268, 7.373, 6.232], [4.265, 6.544, 6.914], [6.231, 8.963, 12.424], [5.257, 3.793, 6.926], [1.049, 0.831, 8.064], [6.658, 7.412, 12.042], [5.643, 7.14, 6.272], [7.098, 10.354, 5.996], [3.669, 3.131, 13.134], [4.106, 8.507, 10.386], [0.276, 7.023, 7.6], [9.208, 0.933, 11.588], [6.145, 6.272, 13.075], [0.29, 2.967, 9.336], [8.124, 0.929, 5.334], [9.225, 6.257, 11.411], [8.052, 4.912, 17.654], [0.421, 1.811, 23.235], [0.422, 7.066, 23.233], [5.674, 2.964, 23.656], [10.367, 0.383, 14.432], [7.414, 5.933, 19.404], [9.175, 8.216, 23.658], [9.172, 9.651, 22.129], [0.578, 0.617, 19.606], [7.409, 7.508, 17.814], [2.166, 8.213, 23.659], [7.421, 7.067, 23.238], [7.421, 0.562, 21.648], [3.921, 0.562, 21.646], [2.172, 4.4, 22.136], [5.672, 8.215, 23.666], [9.172, 5.773, 23.607], [2.232, 7.033, 15.893], [3.917, 4.51, 17.863], [5.456, 7.152, 19.308], [1.21, 10.039, 13.02], [4.002, 5.749, 19.494], [7.571, 0.807, 19.621], [10.285, 7.035, 17.488], [7.425, 3.288, 21.842], [3.922, 5.813, 21.651], [0.425, 5.804, 21.654], [2.066, 10.197, 16.206], [0.423, 3.279, 21.844], [3.921, 7.064, 23.238], [5.669, 0.524, 23.603], [2.17, 9.649, 22.128], [2.233, 4.61, 19.976], [0.422, 8.528, 21.835], [2.174, 5.771, 23.608], [5.673, 4.404, 22.132], [7.88, 4.757, 14.513], [2.242, 3.184, 18.343], [9.158, 9.865, 19.992], [5.671, 9.652, 22.134], [9.175, 4.402, 22.135], [5.733, 8.882, 18.206], [5.74, 4.724, 20.005], [0.467, 9.648, 18.145], [0.134, 0.486, 16.349], [3.869, 1.332, 18.318], [2.17, 2.961, 23.664], [9.386, 9.432, 16.276], [3.922, 3.287, 21.847], [0.763, 8.352, 13.924], [2.128, 6.939, 18.98], [0.35, 5.908, 19.378], [2.257, 9.911, 20.05], [9.17, 0.521, 23.602], [3.922, 8.535, 21.849], [0.421, 0.554, 21.65], [7.511, 0.187, 14.707], [9.082, 4.58, 19.955], [7.42, 5.814, 21.654], [9.042, 1.926, 16.53], [9.116, 8.601, 18.273], [9.172, 2.963, 23.661], [5.67, 5.773, 23.606], [0.736, 1.793, 17.879], [7.422, 1.818, 23.231], [1.982, 8.246, 17.388], [7.421, 8.535, 21.847], [2.17, 0.519, 23.6], [3.921, 1.814, 23.232], [9.163, 3.194, 18.198], [9.148, 7.116, 19.736], [3.806, 8.823, 17.791], [4.448, 3.775, 16.261], [5.499, 10.209, 16.544], [9.618, 4.13, 13.217], [2.166, 1.937, 19.971], [10.314, 5.34, 15.063], [2.922, 2.771, 16.339], [2.31, 1.068, 13.7], [8.766, 6.103, 16.035], [5.407, 2.259, 16.018], [7.549, 10.114, 18.005], [7.198, 2.257, 18.34], [9.349, 1.859, 19.707], [8.853, 9.378, 14.239], [4.901, 2.733, 10.822], [5.271, 4.892, 15.204], [5.621, 10.142, 19.86], [5.226, 0.973, 12.624], [3.524, 0.656, 19.898], [7.04, 1.126, 16.378], [0.472, 4.318, 18.097], [1.347, 6.452, 14.213], [3.772, 0.802, 16.439], [8.226, 7.586, 14.926]]}, "structure_after_r2SCAN": {"cell_angstrom": [10.5, 10.5, 29.0], "elements": "O O O O O O Si O O O O Si O Si O O O O O O Si Si O O O Si O O Si Si O O Si O O O Si Si O O O Si O Si O Si O O O O O Si Si Si O O Si Si O Si O Si O Si O O O Si O O O Si O Hf Hf O O Hf O Hf Hf O O Hf O O Hf O O O O O Hf Hf Hf O O O O O O Hf O Hf O O O Hf O Hf O Hf Hf Hf O O Hf O O O O O O Hf O O O O O O O O Hf O O O Hf Hf O O Hf Hf O O Al O Zr O O O O Zr O O O O Zr O O O O Al Zr O Zr Zr O", "tags": "01110010100100101010101110010100001011001011010001100111001001001101110112221122112222222111111122212222122211122111112121111222112112212122211111111111111111111111111", "positions_angstrom": [[5.513, 0.102, 5.648], [9.485, 0.784, 9.939], [8.521, 4.82, 11.584], [6.286, 7.019, 10.426], [1.048, 9.253, 6.411], [4.401, 6.578, 8.536], [4.315, 3.752, 9.745], [0.268, 1.223, 5.606], [9.496, 2.234, 12.245], [9.171, 1.807, 7.593], [7.974, 6.078, 5.478], [5.036, 2.537, 12.361], [6.774, 4.021, 6.457], [9.333, 6.546, 8.22], [7.836, 0.261, 12.119], [2.059, 8.61, 8.725], [10.418, 6.033, 12.47], [5.366, 3.629, 8.538], [9.498, 6.599, 9.824], [2.837, 3.448, 9.098], [5.178, 7.657, 9.445], [8.251, 4.642, 6.257], [4.065, 5.082, 10.681], [8.297, 7.508, 11.97], [6.193, 3.504, 12.912], [6.03, 10.327, 8.662], [4.247, 4.987, 6.494], [6.224, 0.093, 10.221], [10.263, 1.562, 8.745], [2.539, 8.444, 10.25], [8.074, 7.434, 7.665], [4.642, 2.486, 6.239], [9.298, 1.867, 5.972], [9.106, 3.44, 5.535], [10.074, 9.986, 12.07], [2.879, 0.58, 6.147], [6.297, 10.399, 11.821], [2.671, 5.651, 11.342], [4.71, 0.629, 8.121], [7.489, 8.835, 5.552], [1.08, 3.484, 13.559], [4.408, 0.924, 6.531], [2.066, 6.96, 10.637], [2.193, 2.468, 13.018], [7.22, 0.104, 7.608], [6.323, 4.846, 13.837], [5.75, 8.758, 8.424], [9.016, 5.047, 7.646], [2.831, 7.26, 6.59], [1.918, 2.082, 11.407], [2.093, 9.558, 11.289], [1.318, 0.357, 6.527], [1.547, 7.996, 7.317], [1.649, 3.19, 10.206], [2.837, 5.937, 12.91], [1.509, 4.559, 11.024], [7.268, 7.373, 6.232], [4.265, 6.544, 6.914], [6.117, 8.866, 12.36], [5.257, 3.793, 6.926], [1.049, 0.831, 8.064], [6.663, 7.367, 11.968], [5.643, 7.14, 6.272], [7.098, 10.354, 5.996], [3.702, 3.067, 13.108], [4.15, 8.449, 10.388], [0.276, 7.023, 7.6], [9.266, 0.807, 11.545], [6.149, 6.218, 12.963], [0.299, 2.929, 9.399], [8.124, 0.929, 5.334], [9.225, 6.259, 11.381], [8.012, 4.812, 17.441], [0.378, 1.749, 22.985], [0.379, 7.004, 22.983], [5.631, 2.902, 23.406], [10.374, 0.314, 14.299], [7.327, 5.833, 19.226], [9.132, 8.153, 23.408], [9.13, 9.589, 21.879], [0.616, 0.588, 19.373], [7.354, 7.396, 17.54], [2.124, 8.151, 23.409], [7.378, 7.005, 22.988], [7.378, 0.499, 21.398], [3.878, 0.499, 21.396], [2.129, 4.338, 21.886], [5.629, 8.153, 23.415], [9.129, 5.711, 23.356], [2.131, 6.856, 15.84], [3.912, 4.591, 17.667], [5.682, 7.189, 19.45], [1.309, 9.946, 13.04], [3.944, 5.963, 19.199], [7.548, 0.727, 19.394], [10.242, 6.955, 17.296], [7.382, 3.226, 21.591], [3.879, 5.751, 21.401], [0.382, 5.742, 21.403], [2.132, 9.996, 16.151], [0.38, 3.216, 21.594], [3.878, 7.002, 22.987], [5.626, 0.461, 23.353], [2.128, 9.586, 21.878], [2.262, 4.591, 19.728], [0.379, 8.466, 21.585], [2.132, 5.709, 23.357], [5.63, 4.342, 21.882], [7.878, 4.683, 14.385], [2.273, 3.164, 18.172], [9.086, 9.788, 19.769], [5.628, 9.59, 21.884], [9.132, 4.34, 21.885], [5.696, 8.689, 18.017], [5.654, 4.704, 19.745], [0.403, 9.562, 17.98], [0.078, 0.366, 16.22], [3.695, 1.371, 18.017], [2.127, 2.898, 23.414], [9.366, 9.304, 16.087], [3.879, 3.224, 21.597], [0.812, 8.262, 13.864], [1.913, 6.955, 18.975], [0.253, 5.809, 19.195], [2.296, 9.842, 19.745], [9.128, 0.459, 23.352], [3.88, 8.473, 21.598], [0.378, 0.492, 21.4], [7.404, -0.02, 14.675], [9.025, 4.47, 19.741], [7.378, 5.752, 21.404], [8.97, 1.744, 16.386], [9.065, 8.519, 18.086], [9.129, 2.901, 23.411], [5.627, 5.711, 23.356], [0.777, 1.72, 17.636], [7.379, 1.755, 22.981], [1.959, 8.11, 17.284], [7.378, 8.473, 21.597], [2.127, 0.456, 23.35], [3.878, 1.751, 22.982], [9.133, 3.119, 17.964], [9.08, 7.038, 19.528], [3.922, 7.811, 17.735], [4.456, 3.81, 16.115], [5.201, 10.158, 16.521], [9.585, 4.062, 13.137], [2.156, 1.89, 19.797], [10.268, 5.228, 14.956], [2.901, 2.888, 16.108], [2.398, 1.035, 13.821], [8.727, 6.059, 15.905], [5.372, 2.249, 15.799], [7.466, 9.992, 17.799], [7.12, 2.166, 18.135], [9.328, 1.761, 19.439], [8.808, 9.299, 14.039], [4.853, 2.63, 10.769], [5.303, 4.904, 15.076], [5.434, 10.144, 19.56], [5.334, 0.941, 12.608], [3.588, 0.584, 19.61], [6.898, 1.0, 16.263], [0.424, 4.217, 17.912], [1.319, 6.333, 14.136], [3.62, 0.921, 16.063], [8.242, 7.5, 14.696]]}, "run_times": ["melt and quench of 2 cells with the learned potential PET-MAD, 64 runs (167 atoms): 2,811 to 7,148 s each on 4 vCPUs (AMD EPYC, Intel Xeon).", "r²SCAN relaxation, 128 runs (167 atoms): 130 to 963 s each on 16 vCPUs (AMD EPYC, Intel Xeon).", "HSE06 single point, 4 runs (167 atoms): 444 to 1,041 s each on 16 vCPUs (AMD EPYC, Intel Xeon)."]}